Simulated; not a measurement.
{"subject": "A step of wet etching: the Si–C bond of Si(CH₂SiH₃)(OH)₂–CH₂SiH₃, attacked in water by HF₂⁻, with 3 further water molecules", "context": "The cluster is a free molecule that stands for one site of SiC or SiCO, with no lattice to hold it. The etchant is met in buffered and dilute HF. Clusters and etchants are crossed systematically, so this needn't be a workable etch, and one step's rate isn't a film's etch rate.", "cluster_smiles": "O[Si:1](O)(C[SiH3])[CH2:2][SiH3]", "etchant_smiles": "[F-:3].F", "numbered_atoms": "1 is the centre, 2 leaves it, and 3 or an atom like it attacks. Protons on N, O, S and halogens are free to move, so the names are of the starting forms.", "total_charge": -1, "method": {"search": "A learned potential (OrbMol-v2), with a correction for the solvent that we fitted to DFT, searched at random for the complexes, intermediates and saddles, with protons passing directly or by way of the other molecules. It kept only paths on which the named etchant breaks the named bond, though a water may bind the centre too, and which leave the cluster's other bonds whole. So an attack by another of the molecules, on another bond or on a capping group may be faster. Most of that search ran on a quicker network that we taught to copy the potential, which then refined the lowest. All structures are closed shells, so no path by way of radicals, or of the solid's own electrons and holes, was searched.", "structures_and_vibrations": "B3LYP-D4 in PySCF, in a C-PCM continuum of water with SMD's radii (but at least 2 Å for metals), then converged the lowest candidates, followed each saddle downhill to both its ends by relaxations in short steps, and gave the vibrations, by differences of its forces. Its basis is def2-SVP on H to F, and def2-TZVP on heavier atoms without the main groups' f functions, with diffuse functions on N, chalcogens and halogens. Every structure, vibration and energy here is from DFT or beyond. ", "energies": "Final energies are single points by PySCF, in the def2-TZVPD basis with density fitting, in SMD's continuum of water at 25 °C, with SMD18's radii for Br and I and at least 2 Å for each metal. Elements past Kr have def2's scalar-relativistic core potentials, and there is no other relativity, no spin–orbit coupling and no counterpoise correction. The second continuum is C-PCM, with 1.2 times the van der Waals radii (1.32 Å for H, and at least 2.4 Å for metals) and no surface tensions. The values in a vacuum are on the same structures. There most ions with two or more negative charges don't bind their last electrons, which only the basis holds in. CCSD(T) is a composite estimate of its basis limit in a vacuum, with ωB97M-V's solvation energy added: Hartree–Fock in quadruple zeta, MP2's correlation extrapolated from triple and quadruple zeta (both by PySCF), and Psi4's DLPNO-CCSD(T) less its local MP2 in triple zeta, with its normal cut-offs, but for a tight one on pairs and looser ones on triples. The bases are jun-cc-pV(n+d)Z for H, B to F and Al to Cl, cc-pwCVnZ for the d block, and aug-cc-pwCVnZ less its highest diffuse shell for the heavier p block, with core potentials from Cu on. The d block's outer cores and the heavier p block's d shells are correlated, and other cores are frozen. On 14 small reactions of ours, the local approximation was 0.014 eV (0.6% of their mean size) from canonical CCSD(T) on average, and at most 0.04 eV (3%), and bound every complex a little too weakly.", "charges_and_bond_orders": "Charges, Wiberg's bond orders (both in intrinsic atomic orbitals) and frontier levels are ωB97M-V's in SMD. Atoms are numbered by their lines in that point's own structure, and angles are in degrees.", "free_energies": "A free energy adds to each method's energy the zero-point and thermal terms of a rigid rotor and harmonic oscillator, with Grimme's free-rotor entropy for soft modes, at 1 mol/L. Each state is the lowest arrangement that was found for it, with no symmetry number or entropy of conformers, so values are for one bond. Changes of conformer and of hydrogen bonds, the moves of protons away from an intermediate's centre or within the reactants' and products' complexes, and a metal's uptake of water are all taken to be fast.", "barriers_and_rates": "The barrier is the largest rise in free energy along the path, from the separate reactants, their complex, or any intermediate that is reached before that rise's top. B3LYP-D4, with estimated thermal terms, judges which minima off the path are so reached. But where such a minimum seemed deep enough to raise the barrier, and its way in lay within about 30 kJ/mol of that top, ωB97M-V at 25 °C settles it for all methods. Every method's barrier is along the path that is lowest by ωB97M-V, which needn't be its own lowest. Rates are Eyring's, with no tunnelling or recrossing. The continuum is that of pure water at 25 °C at every temperature, which is a rough stand-in for a hot or concentrated bath, and its own entropy is counted in the energy. Bringing molecules together costs a gas's entropy here, so a barrier from the separate reactants probably grows too fast with temperature, by roughly 15 kJ/mol in 100 K, and these rates give no reliable activation energy."}, "known_errors": "These calculations missed their check against measurements, in every method. On 31 measured rates of molecules in water, ωB97M-V's barriers are 13 kJ/mol (17%) off on average, which is over a hundredfold in rate. It orders 49 of 53 clearly different pairs of molecules' rates rightly, but its differences are about as far off as the measured ones are large. Against 19 etch rates of Si, Ge and their compounds, each taken as one site's barrier, it's 27 kJ/mol (30%) off, and orders only 16 of 21 clear pairs rightly, so it doesn't predict selectivities. Its 22 activation energies are 30 kJ/mol (51%) too low on average. No molecule tested an oxidation, fluoride's attack on Si, or any bond of Si or Ge but Si–O, and nothing tested HfO₂, ZrO₂, a low-k film or any III–V compound but AlN. In our own tests, three new searches in place of the one, with an earlier and less thorough way of following them up, moved 102 barriers by 4 kJ/mol (6%) on average, 13 of them by over 10, and by at most 26. Converging and vibrating the structures again in a triple-zeta basis on every atom moved 21 smaller cases' barriers by 1.2 kJ/mol (1.4%) on average, and by at most 4. The forces leave out the grid's response. Adding it, on a finer grid, moved 34 structures' free energies by 0.3 kJ/mol on average (0.4% of a typical barrier), and by at most 3.", "separate_reactants": {"about": "The zero of every level is the cluster alone at 1 mol/L, and the etchant together with its waters at 1 mol/L, each in the continuum. The etchant's waters are arranged as in a further search, for forms with fewer hydrogen bonds, whose softer vibrations lower the free energy. ", "cluster": {"centre": "Si2", "centre's_charge": 1.73, "centre's_neighbours": [{"atoms": "Si2–C6", "group": "CH₂(Si), which leaves", "length_ang": 1.855, "bond_order": 0.8, "charge": -1.12}, {"atoms": "Si2–O1", "group": "OH", "length_ang": 1.662, "bond_order": 0.74, "charge": -0.91, "hydrogen_bonds_accepted": 0, "angle_from_the_leaving_atom": 105}, {"atoms": "Si2–O3", "group": "OH", "length_ang": 1.662, "bond_order": 0.75, "charge": -0.91, "hydrogen_bonds_accepted": 0, "angle_from_the_leaving_atom": 111}, {"atoms": "Si2–C4", "group": "CH₂(Si)", "length_ang": 1.855, "bond_order": 0.79, "charge": -1.13, "angle_from_the_leaving_atom": 114}], "highest_filled_eV": -10.302, "lowest_empty_eV": 0.844}, "etchant_with_its_waters": {"molecules": "HF₂⁻ + 3 H₂O", "highest_filled_eV": -11.33, "imaginary_modes_counted_as_real_per_cm": ["52i"]}}, "mechanism": "associative: the centre takes a new group, and the bond breaks afterwards", "lowest_path_found": [{"point": "the reactants' complex", "molecules": "Si₃C₂H₁₂O₂ + HF₂⁻ + 3 H₂O", "free_energy_at_25_C_kJ_per_mol": {"ωB97M-V": 23.2, "PBE0-D3(BJ)": 17.6, "r²SCAN-D4": 12.2, "LC-ωPBE-D3(BJ)": 26.7, "ωB97M-V in C-PCM": 17.8}, "energy_without_thermal_terms_by_ωB97M-V_kJ_per_mol": -52.4, "centre": "Si2", "centre's_charge": 1.71, "centre's_neighbours": [{"atoms": "Si2–C6", "group": "CH₂(Si), which leaves", "length_ang": 1.858, "bond_order": 0.79, "charge": -1.12}, {"atoms": "Si2–O1", "group": "OH", "length_ang": 1.657, "bond_order": 0.75, "charge": -0.9, "hydrogen_bonds_accepted": 1, "angle_from_the_leaving_atom": 111}, {"atoms": "Si2–O3", "group": "OH", "length_ang": 1.661, "bond_order": 0.75, "charge": -0.89, "hydrogen_bonds_accepted": 1, "angle_from_the_leaving_atom": 105}, {"atoms": "Si2–C4", "group": "CH₂(Si)", "length_ang": 1.857, "bond_order": 0.79, "charge": -1.12, "angle_from_the_leaving_atom": 113}]}, {"point": "saddle 1", "what": "Between the two ends of its descents, Si2–F8 forms.", "unstable_mode_per_cm": "154i", "that_mode_mostly_changes": ["Si2–F8"], "free_energy_at_25_C_kJ_per_mol": {"ωB97M-V": 80.8, "PBE0-D3(BJ)": 82.7, "r²SCAN-D4": 77.0, "LC-ωPBE-D3(BJ)": 86.2, "ωB97M-V in C-PCM": 75.6}, "energy_without_thermal_terms_by_ωB97M-V_kJ_per_mol": 4.6, "centre": "Si2", "centre's_charge": 1.69, "centre's_neighbours": [{"atoms": "Si2–C6", "group": "CH₂(Si), which leaves", "length_ang": 1.867, "bond_order": 0.79, "charge": -1.1}, {"atoms": "Si2–O1", "group": "OH", "length_ang": 1.716, "bond_order": 0.62, "charge": -0.85, "hydrogen_bonds_accepted": 1, "angle_from_the_leaving_atom": 101}, {"atoms": "Si2–O3", "group": "OH", "length_ang": 1.683, "bond_order": 0.7, "charge": -0.87, "hydrogen_bonds_accepted": 1, "angle_from_the_leaving_atom": 115}, {"atoms": "Si2–C4", "group": "CH₂(Si)", "length_ang": 1.863, "bond_order": 0.8, "charge": -1.09, "angle_from_the_leaving_atom": 119}, {"atoms": "Si2–F8", "group": "F", "length_ang": 2.315, "bond_order": 0.17, "charge": -0.73, "hydrogen_bonds_accepted": 1, "angle_from_the_leaving_atom": 85}]}, {"point": "intermediate 1", "what": "an adduct", "molecules": "Si₃C₂H₁₂O₂F⁻ + HF + 3 H₂O", "free_energy_at_25_C_kJ_per_mol": {"ωB97M-V": 59.6, "PBE0-D3(BJ)": 62.7, "r²SCAN-D4": 54.3, "LC-ωPBE-D3(BJ)": 66.0, "ωB97M-V in C-PCM": 54.7}, "energy_without_thermal_terms_by_ωB97M-V_kJ_per_mol": -18.9, "centre": "Si2", "centre's_charge": 1.7, "centre's_neighbours": [{"atoms": "Si2–C6", "group": "CH₂(Si), which leaves", "length_ang": 1.888, "bond_order": 0.75, "charge": -1.1}, {"atoms": "Si2–O1", "group": "OH", "length_ang": 1.711, "bond_order": 0.68, "charge": -0.86, "hydrogen_bonds_accepted": 1, "angle_from_the_leaving_atom": 119}, {"atoms": "Si2–O3", "group": "OH", "length_ang": 1.85, "bond_order": 0.46, "charge": -0.8, "hydrogen_bonds_accepted": 2, "angle_from_the_leaving_atom": 93}, {"atoms": "Si2–C4", "group": "CH₂(Si)", "length_ang": 1.887, "bond_order": 0.77, "charge": -1.09, "angle_from_the_leaving_atom": 121}, {"atoms": "Si2–F8", "group": "F", "length_ang": 1.778, "bond_order": 0.44, "charge": -0.68, "hydrogen_bonds_accepted": 0, "angle_from_the_leaving_atom": 91}]}, {"point": "saddle 2", "what": "Between the two ends of its descents, Si2–C6 breaks, H13 moves from O1 to C6, H26 moves from O10 to O1 and H30 moves from F8 to O10.", "unstable_mode_per_cm": "288i", "that_mode_mostly_changes": ["C6–H13"], "free_energy_at_25_C_kJ_per_mol": {"ωB97M-V": 157.9, "PBE0-D3(BJ)": 154.9, "r²SCAN-D4": 141.9, "LC-ωPBE-D3(BJ)": 177.7, "ωB97M-V in C-PCM": 149.8}, "energy_without_thermal_terms_by_ωB97M-V_kJ_per_mol": 81.6, "centre": "Si2", "centre's_charge": 1.84, "centre's_neighbours": [{"atoms": "Si2–C6", "group": "CH₂(Si), which leaves", "length_ang": 2.791, "bond_order": 0.15, "charge": -1.22}, {"atoms": "Si2–O1", "group": "OH", "length_ang": 1.659, "bond_order": 0.72, "charge": -0.9, "hydrogen_bonds_accepted": 1, "angle_from_the_leaving_atom": 72}, {"atoms": "Si2–O3", "group": "OH", "length_ang": 1.659, "bond_order": 0.73, "charge": -0.86, "hydrogen_bonds_accepted": 1, "angle_from_the_leaving_atom": 83}, {"atoms": "Si2–C4", "group": "CH₂(Si)", "length_ang": 1.85, "bond_order": 0.79, "charge": -1.12, "angle_from_the_leaving_atom": 87}, {"atoms": "Si2–F9", "group": "F", "length_ang": 1.653, "bond_order": 0.57, "charge": -0.59, "hydrogen_bonds_accepted": 1, "angle_from_the_leaving_atom": 169}], "other_changing_bonds": [{"atoms": "C6–H13", "length_ang": 1.865, "bond_order": 0.13}, {"atoms": "F8–H30", "length_ang": 1.043, "bond_order": 0.52}, {"atoms": "O10–H30", "length_ang": 1.354, "bond_order": 0.31}]}, {"point": "the products' complex", "molecules": "Si₂CH₇O₂F + SiCH₆ + F⁻ + 3 H₂O", "free_energy_at_25_C_kJ_per_mol": {"ωB97M-V": -78.2, "PBE0-D3(BJ)": -70.0, "r²SCAN-D4": -86.4, "LC-ωPBE-D3(BJ)": -66.4, "ωB97M-V in C-PCM": -77.0}, "energy_without_thermal_terms_by_ωB97M-V_kJ_per_mol": -150.2, "centre": "Si2", "centre's_charge": 1.86, "centre's_neighbours": [{"atoms": "Si2–C6", "group": "CH₃(Si), which leaves", "length_ang": 4.213, "bond_order": 0, "charge": -0.88}, {"atoms": "Si2–O1", "group": "OH", "length_ang": 1.629, "bond_order": 0.81, "charge": -0.93, "hydrogen_bonds_accepted": 0}, {"atoms": "Si2–O3", "group": "OH", "length_ang": 1.625, "bond_order": 0.8, "charge": -0.93, "hydrogen_bonds_accepted": 0}, {"atoms": "Si2–C4", "group": "CH₂(Si)", "length_ang": 1.838, "bond_order": 0.8, "charge": -1.13}, {"atoms": "Si2–F8", "group": "F", "length_ang": 1.642, "bond_order": 0.58, "charge": -0.59, "hydrogen_bonds_accepted": 0}]}], "barrier": {"at_25_C_kJ_per_mol": {"ωB97M-V": 157.9, "PBE0-D3(BJ)": 154.9, "r²SCAN-D4": 141.9, "LC-ωPBE-D3(BJ)": 177.7, "ωB97M-V in C-PCM": 149.8}, "range_over_the_methods_kJ_per_mol": 35.8, "that_range_as_percent_of_ωB97M-V's_barrier": 23, "by_ωB97M-V_it_runs": "from the separate reactants to saddle 2", "its_parts_by_ωB97M-V_kJ_per_mol": {"energy_in_a_vacuum": -21.1, "the_continuum": 102.7, "zero_point_energy": 9.9, "thermal_enthalpy": -7.9, "minus_T_times_entropy": 74.3}, "the_same_rise_by_the_structures'_B3LYP-D4_kJ_per_mol": 177.4}, "rates": [{"celsius": 25, "barrier_by_ωB97M-V_kJ_per_mol": 157.9, "log10_of_the_rate_per_second_with_1_mol_per_L_of_etchant": {"ωB97M-V": -14.9, "PBE0-D3(BJ)": -14.3, "r²SCAN-D4": -12.1, "LC-ωPBE-D3(BJ)": -18.3, "ωB97M-V in C-PCM": -13.4}, "log10_of_the_dilute_rate_constant_from_the_separate_reactants_by_ωB97M-V_L_per_mol_s": -14.9}, {"celsius": 80, "barrier_by_ωB97M-V_kJ_per_mol": 170.9, "log10_of_the_rate_per_second_with_1_mol_per_L_of_etchant": {"ωB97M-V": -12.4, "PBE0-D3(BJ)": -12.0, "r²SCAN-D4": -10.0, "LC-ωPBE-D3(BJ)": -15.3, "ωB97M-V in C-PCM": -11.2}}], "another_path": {"mechanism": "dissociative: the bond breaks before the new group binds", "points": ["the reactants' complex", {"point": "saddle 3", "what": "Between the two ends of its descents, Si2–C6 breaks, H13 moves from O1 to F9, H25 moves from F9 to O10 and H26 moves from O10 to C6.", "unstable_mode_per_cm": "1173i", "that_mode_mostly_changes": ["O10–H26", "C6–H26"], "free_energy_at_25_C_kJ_per_mol": {"ωB97M-V": 175.3, "PBE0-D3(BJ)": 162.4, "r²SCAN-D4": 146.2, "LC-ωPBE-D3(BJ)": 175.0, "ωB97M-V in C-PCM": 180.7}, "energy_without_thermal_terms_by_ωB97M-V_kJ_per_mol": 100.4, "centre": "Si2", "centre's_charge": 1.76, "centre's_neighbours": [{"atoms": "Si2–C6", "group": "CH₃(Si), which leaves", "length_ang": 1.973, "bond_order": 0.51, "charge": -1.11}, {"atoms": "Si2–O1", "group": "OH", "length_ang": 1.624, "bond_order": 0.83, "charge": -0.93, "hydrogen_bonds_accepted": 0, "angle_from_the_leaving_atom": 109}, {"atoms": "Si2–O3", "group": "OH", "length_ang": 1.626, "bond_order": 0.83, "charge": -0.92, "hydrogen_bonds_accepted": 0, "angle_from_the_leaving_atom": 108}, {"atoms": "Si2–C4", "group": "CH₂(Si)", "length_ang": 1.846, "bond_order": 0.82, "charge": -1.11, "angle_from_the_leaving_atom": 106}], "other_changing_bonds": [{"atoms": "C6–H26", "length_ang": 1.332, "bond_order": 0.46}, {"atoms": "O10–H26", "length_ang": 1.333, "bond_order": 0.32}]}, {"point": "intermediate 2", "what": "an intermediate with the bond broken and nothing in its place", "molecules": "Si₂CH₆O₂ + SiCH₆ + HF₂⁻ + 3 H₂O", "free_energy_at_25_C_kJ_per_mol": {"ωB97M-V": 128.7, "PBE0-D3(BJ)": 123.5, "r²SCAN-D4": 109.2, "LC-ωPBE-D3(BJ)": 138.6, "ωB97M-V in C-PCM": 131.7}, "energy_without_thermal_terms_by_ωB97M-V_kJ_per_mol": 62.8, "centre": "Si2", "centre's_charge": 1.74, "centre's_neighbours": [{"atoms": "Si2–C6", "group": "CH₃(Si), which leaves", "length_ang": 3.938, "bond_order": 0, "charge": -0.89}, {"atoms": "Si2–O1", "group": "OH", "length_ang": 1.608, "bond_order": 0.87, "charge": -0.91, "hydrogen_bonds_accepted": 0, "angle_from_the_leaving_atom": 124}, {"atoms": "Si2–O3", "group": "O", "length_ang": 1.557, "bond_order": 1.11, "charge": -1.01, "hydrogen_bonds_accepted": 3, "angle_from_the_leaving_atom": 65}, {"atoms": "Si2–C4", "group": "CH₂(Si)", "length_ang": 1.833, "bond_order": 0.84, "charge": -1.12, "angle_from_the_leaving_atom": 103}]}, {"point": "held point 1", "what": "No lower saddle was found for this part, in which Si2–F9 forms, H26 moves from F9 to O10 and H27 moves from O10 to F8. In its place this is the structure relaxed with Si2–F9 held apart, from which DFT falls to the bonded side when it's let go.", "force_left_on_that_bond_eV_per_ang": 0.06, "free_energy_at_25_C_kJ_per_mol": {"ωB97M-V": 145.1, "PBE0-D3(BJ)": 139.6, "r²SCAN-D4": 122.1, "LC-ωPBE-D3(BJ)": 157.0, "ωB97M-V in C-PCM": 142.3}, "energy_without_thermal_terms_by_ωB97M-V_kJ_per_mol": 69.0, "centre": "Si2", "centre's_charge": 1.72, "centre's_neighbours": [{"atoms": "Si2–C6", "group": "CH₃(Si), which leaves", "length_ang": 3.903, "bond_order": 0, "charge": -0.89}, {"atoms": "Si2–O1", "group": "O", "length_ang": 1.549, "bond_order": 1.22, "charge": -1.07, "hydrogen_bonds_accepted": 1, "angle_from_the_leaving_atom": 136}, {"atoms": "Si2–O3", "group": "OH", "length_ang": 1.604, "bond_order": 0.86, "charge": -0.93, "hydrogen_bonds_accepted": 0, "angle_from_the_leaving_atom": 67}, {"atoms": "Si2–C4", "group": "CH₂(Si)", "length_ang": 1.831, "bond_order": 0.84, "charge": -1.12, "angle_from_the_leaving_atom": 76}, {"atoms": "Si2–F9", "group": "FH", "length_ang": 3.278, "bond_order": 0, "charge": -0.59, "hydrogen_bonds_accepted": 0, "angle_from_the_leaving_atom": 137}]}, "the products' complex"], "barrier_at_25_C_kJ_per_mol": {"ωB97M-V": 175.3, "PBE0-D3(BJ)": 162.4, "r²SCAN-D4": 146.2, "LC-ωPBE-D3(BJ)": 175.0, "ωB97M-V in C-PCM": 180.7}}, "net_reaction": {"about": "That bond's reaction with the neutral reagent, between separate molecules in the continuum with no explicit water, each at 1 mol/L but for water, which is pure. Against eight measured equilibria, ωB97M-V's net reactions are 28 kJ/mol (109%) too favourable for the four in which HF replaces a borate's OH, and 6 (47%) off on average for the rest. Against the NBS tables (Wagman et al., J. Phys. Chem. Ref. Data 11, Suppl. 2, 1982), ωB97M-V in SMD hydrates a lone HF 14 kJ/mol (43%) too weakly, and a water 4 kJ/mol (16%) too strongly, which by itself makes the side with HF too high.", "smiles": "F + O[Si](O)(C[SiH3])C[SiH3] >> C[SiH3] + O[Si](O)(F)C[SiH3]", "free_energy_at_25_C_kJ_per_mol": {"ωB97M-V": -137.1, "PBE0-D3(BJ)": -128.5, "r²SCAN-D4": -142.6, "LC-ωPBE-D3(BJ)": -128.8, "CCSD(T)": -136.2, "ωB97M-V in C-PCM": -141.2}, "energy_without_thermal_terms_by_ωB97M-V_kJ_per_mol": -128.8}, "starts_in_the_search": 7504, "series": ["Si(OH)–CH₂SiH₃, with OH or CH₂SiH₃ on the centre, in which what changes is the number of CH₂SiH₃ groups on the centre", "Si(CH₂SiH₃)(OH)₂–CH₂SiH₃ with each etchant"], "structures_ang": {"the separate cluster": ["O 1.042 0.688 -1.441", "Si 0.174 0.685 -0.023", "O -0.457 2.194 0.269", "C -1.299 -0.437 -0.143", "Si -2.677 0.090 -1.296", "C 1.397 0.197 1.283", "Si 2.292 -1.432 1.056", "H 0.579 0.899 -2.266", "H 0.158 2.925 0.436", "H -0.941 -1.431 -0.462", "H -1.728 -0.563 0.868", "H -3.661 -1.008 -1.486", "H -3.403 1.269 -0.760", "H -2.137 0.452 -2.635", "H 2.158 0.995 1.364", "H 0.865 0.164 2.250", "H 3.185 -1.392 -0.131", "H 1.329 -2.549 0.870", "H 3.127 -1.745 2.246"], "the reactants' complex": ["O -0.189 -1.265 0.569", "Si -0.427 0.252 -0.055", "O 1.043 0.970 -0.343", "C -1.398 0.021 -1.621", "Si -3.075 -0.796 -1.476", "C -1.271 1.363 1.171", "Si -1.641 3.116 0.634", "F 3.219 -2.299 -0.532", "F 2.868 -0.365 -1.704", "O 2.144 -1.616 1.883", "O 2.628 1.148 1.930", "O 0.718 -3.336 -1.116", "H 0.609 -1.398 1.151", "H 1.699 0.490 -0.910", "H -1.541 1.010 -2.091", "H -0.786 -0.580 -2.318", "H -3.957 -0.036 -0.551", "H -2.953 -2.183 -0.957", "H -3.752 -0.862 -2.799", "H -2.224 0.891 1.469", "H -0.643 1.410 2.079", "H -2.351 3.865 1.705", "H -0.392 3.855 0.313", "H -2.505 3.130 -0.576", "H 3.056 -1.303 -1.143", "H 2.618 -1.894 1.067", "H 2.400 -0.675 2.012", "H 2.053 1.225 1.133", "H 2.149 1.619 2.629", "H 0.244 -2.661 -0.585", "H 1.656 -3.095 -0.969"], "saddle 1": ["O -1.394 0.858 -0.311", "Si -0.103 -0.224 0.018", "O -0.968 -1.308 0.971", "C 0.287 -0.720 -1.735", "Si -0.715 -2.152 -2.392", "C 1.077 0.891 0.941", "Si 2.083 2.038 -0.135", "F 1.402 -1.905 0.535", "F -2.521 1.443 -2.365", "O -2.568 2.036 1.833", "O -2.387 -0.371 3.110", "O 3.746 -1.689 -0.467", "H -1.812 1.327 0.459", "H -0.339 -2.012 1.220", "H 0.100 0.148 -2.391", "H 1.351 -0.986 -1.828", "H -0.420 -2.393 -3.832", "H -2.175 -1.895 -2.276", "H -0.417 -3.411 -1.660", "H 1.770 0.302 1.560", "H 0.475 1.524 1.617", "H 3.032 1.281 -0.996", "H 2.887 2.984 0.686", "H 1.214 2.847 -1.031", "H -2.038 1.183 -1.513", "H -1.983 2.690 2.245", "H -2.523 1.240 2.422", "H -1.808 -0.391 3.887", "H -1.850 -0.767 2.378", "H 3.775 -0.808 -0.868", "H 2.822 -1.759 -0.081"], "intermediate 1": ["O 0.703 0.415 1.873", "Si 0.123 -0.653 0.669", "O -0.868 0.759 0.001", "C -1.453 -1.650 0.956", "Si -1.709 -3.058 -0.240", "C 1.110 -0.834 -0.931", "Si 2.824 -0.099 -0.895", "F 1.091 -1.934 1.433", "F -2.443 1.831 1.426", "O 0.403 3.070 -0.916", "O 1.308 3.039 1.663", "O -2.474 0.309 -2.181", "H 1.311 -0.028 2.483", "H -0.348 1.502 -0.384", "H -2.352 -1.016 0.919", "H -1.405 -2.105 1.961", "H -1.823 -2.577 -1.645", "H -2.959 -3.811 0.060", "H -0.587 -4.033 -0.200", "H 1.247 -1.909 -1.140", "H 0.573 -0.398 -1.789", "H 3.553 -0.362 -2.168", "H 2.798 1.376 -0.711", "H 3.648 -0.669 0.204", "H -1.892 0.424 -1.390", "H 0.790 3.182 -0.011", "H 1.165 2.905 -1.491", "H 1.062 2.084 1.784", "H 0.729 3.529 2.266", "H -1.737 1.343 0.802", "H -2.390 -0.630 -2.405"], "saddle 2": ["O -1.059 -0.205 0.425", "Si -0.269 -0.331 -1.029", "O 1.211 0.411 -1.145", "C -0.516 -1.863 -2.036", "Si -2.037 -2.877 -1.615", "C 1.052 -1.952 0.820", "Si 1.931 -1.269 2.259", "F 0.806 2.843 2.336", "F -1.131 0.793 -1.881", "O -1.369 2.239 1.533", "O 1.494 3.112 -0.390", "O -1.213 3.507 -0.890", "H -0.435 -0.832 0.932", "H 1.921 -0.057 -0.679", "H 0.363 -2.520 -1.942", "H -0.593 -1.563 -3.097", "H -3.267 -2.047 -1.697", "H -2.184 -4.009 -2.567", "H -1.948 -3.438 -0.243", "H 1.760 -2.200 0.007", "H 0.482 -2.868 1.059", "H 2.947 -2.101 3.005", "H 2.704 -0.042 1.879", "H 0.988 -0.832 3.339", "H -0.230 3.495 -0.785", "H -1.293 1.308 1.191", "H -1.452 2.780 0.704", "H 1.455 2.174 -0.676", "H 1.415 3.066 0.583", "H -0.148 2.569 2.016", "H -1.387 2.707 -1.417"], "the products' complex": ["O -2.113 -0.529 -0.040", "Si -1.107 -0.286 1.218", "O 0.465 -0.316 0.808", "C -1.534 1.246 2.139", "Si -0.286 1.862 3.398", "C -0.044 1.211 -2.574", "Si 0.838 2.392 -1.427", "F -1.336 -1.552 2.237", "F 1.157 -2.285 -0.684", "O 2.946 -1.053 -2.189", "O 0.332 -3.922 1.268", "O -1.188 -2.304 -1.830", "H 0.677 -3.361 0.532", "H 0.791 -1.059 0.218", "H -2.496 1.082 2.655", "H -1.697 2.055 1.406", "H 0.057 0.795 4.374", "H 0.964 2.304 2.731", "H -0.843 3.016 4.152", "H -1.021 1.621 -2.875", "H 0.556 1.040 -3.482", "H 1.121 3.678 -2.123", "H 0.025 2.707 -0.225", "H 2.143 1.835 -0.978", "H -0.211 0.242 -2.082", "H 2.280 -1.518 -1.623", "H -1.836 -1.178 -0.746", "H 2.984 -0.155 -1.829", "H -0.252 -3.325 1.762", "H -0.254 -2.344 -1.486", "H -1.117 -1.898 -2.708"], "saddle 3": ["O -1.546 -1.285 -0.435", "Si -1.099 0.269 -0.284", "O -0.356 0.919 -1.576", "C -2.582 1.282 0.141", "Si -3.770 0.586 1.415", "C 0.121 0.427 1.259", "Si 1.639 0.247 2.424", "F 1.951 0.111 -2.342", "F 0.165 -3.051 -0.983", "O 1.670 -1.209 -0.160", "O 0.881 -2.160 -3.431", "O 3.408 2.023 -1.214", "H -0.896 -2.026 -0.670", "H 0.540 0.615 -1.910", "H -2.242 2.276 0.479", "H -3.147 1.443 -0.795", "H -3.046 0.191 2.652", "H -4.475 -0.608 0.885", "H -4.788 1.604 1.783", "H 0.144 1.530 1.200", "H -0.639 0.099 1.992", "H 1.795 -1.167 2.819", "H 1.340 1.080 3.610", "H 2.846 0.753 1.737", "H 1.146 -2.028 -0.451", "H 0.853 -0.398 0.512", "H 1.912 -0.732 -1.008", "H 0.584 -2.564 -2.582", "H 1.302 -1.320 -3.144", "H 3.413 1.783 -0.276", "H 2.877 1.311 -1.648"], "intermediate 2": ["O -0.495 -1.854 1.648", "Si -0.573 -0.358 1.064", "O -0.850 -0.096 -0.445", "C -1.021 0.861 2.357", "Si -0.334 2.604 2.202", "C 2.347 1.432 -0.879", "Si 2.516 0.073 0.364", "F -0.168 -3.897 0.177", "F -0.928 -3.733 -1.973", "O -2.842 -1.718 -1.548", "O 0.428 -1.336 -2.565", "O -1.404 2.139 -1.854", "H -0.366 -2.654 1.046", "H -0.558 -3.826 -0.931", "H -0.733 0.451 3.340", "H -2.126 0.929 2.343", "H 1.150 2.572 2.221", "H -0.808 3.428 3.341", "H -0.776 3.234 0.934", "H 2.138 2.391 -0.380", "H 3.292 1.528 -1.440", "H 3.530 0.318 1.413", "H 1.227 -0.005 1.189", "H 2.647 -1.285 -0.204", "H 1.536 1.213 -1.589", "H -2.286 -2.492 -1.760", "H -2.195 -1.082 -1.167", "H 0.007 -0.847 -1.820", "H 0.027 -2.223 -2.498", "H -1.190 2.890 -1.282", "H -1.192 1.343 -1.303"], "held point 1": ["O -0.653 0.139 1.596", "Si -0.661 0.318 0.057", "O 0.598 -0.022 -0.878", "C -2.194 0.541 -0.919", "Si -3.137 -1.002 -1.445", "C 0.193 3.217 -2.414", "Si 0.580 3.263 -0.597", "F 2.672 -0.869 0.146", "F -0.721 -2.959 -0.030", "O 1.575 -3.147 0.706", "O 1.648 -2.772 3.432", "O 1.843 -0.183 2.615", "H 0.810 3.956 -2.949", "H 1.488 -0.349 -0.466", "H -1.936 1.095 -1.838", "H -2.883 1.169 -0.329", "H -2.320 -1.835 -2.359", "H -4.362 -0.575 -2.169", "H -3.546 -1.806 -0.269", "H -0.868 3.459 -2.585", "H 0.399 2.219 -2.831", "H 1.964 2.855 -0.266", "H -0.319 2.290 0.136", "H 0.271 4.573 0.026", "H 1.574 -3.138 1.696", "H 0.248 -3.031 0.284", "H 2.049 -2.301 0.457", "H 1.704 -1.796 3.247", "H 0.787 -2.899 3.857", "H 0.905 -0.024 2.327", "H 2.293 -0.388 1.761"]}, "run_times": ["search by a learned potential (OrbMol-v2) plus a model of solvation (31 atoms): 1,073 s on 32 vCPUs (AMD EPYC).", "convergence of saddles, with the descents to their ends, by B3LYP-D4 in C-PCM water, in PySCF, 4 runs (31 atoms): 737 to 1,032 s each on 16 vCPUs (AMD EPYC).", "relaxation of the lowest candidates by B3LYP-D4 in C-PCM water, in PySCF, 4 runs (31 atoms): 431 to 1,084 s each on 16 vCPUs (AMD EPYC, Intel Xeon).", "vibrations by B3LYP-D4 in C-PCM water, in PySCF, 8 runs (31 atoms): 591 to 906 s each on 32 vCPUs (AMD EPYC, Intel Xeon).", "search by a learned potential (OrbMol-v2) plus a model of solvation, 3 runs (12 to 19 atoms): 39 to 333 s each on 16 vCPUs (AMD EPYC).", "relaxation of the lowest candidates by B3LYP-D4 in C-PCM water, in PySCF (19 atoms): 153 s on 8 vCPUs (AMD EPYC).", "vibrations by B3LYP-D4 in C-PCM water, in PySCF (19 atoms): 228 s on 16 vCPUs (AMD EPYC).", "relaxation of the lowest candidates by B3LYP-D4 in C-PCM water, in PySCF, 4 runs (2 to 13 atoms): 12 to 165 s each on 4 vCPUs (AMD EPYC, Intel Xeon).", "vibrations by B3LYP-D4 in C-PCM water, in PySCF, 4 runs (2 to 13 atoms): 7 to 311 s each on 4 vCPUs (AMD EPYC, Intel Xeon).", "search by a learned potential (OrbMol-v2) plus a model of solvation, 2 runs (2 to 8 atoms): 11 to 21 s each on 4 vCPUs (AMD EPYC, Intel Xeon).", "def2-TZVPD single points in PySCF, in four functionals in SMD water, and in ωB97M-V also in C-PCM and a vacuum, 8 runs (31 atoms): 501 to 825 s each on 8 vCPUs (AMD EPYC).", "def2-TZVPD single points in PySCF, in four functionals in SMD water, and in ωB97M-V also in C-PCM and a vacuum, 5 runs (2 to 19 atoms): 11 to 308 s each on 4 vCPUs (AMD EPYC, Intel Xeon)."]}